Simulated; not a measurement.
{"formula": "Ba2Pt2Au", "space_group": "Immm", "property": "electric field gradients and quadrupole couplings", "method": {"name": "r²SCAN", "program": "dft", "known_error": "These runs use's own PAW data, which differ from the ground state's."}, "notes": ["The gradients are for atoms at rest. Vzz is the tensor's principal value of largest size. A coupling is the size of eQVzz/h, for the isotope's tabulated quadrupole moment Q (Stone, IAEA, INDC(NDS)-0833, 2021).", "Spin–orbit coupling is left out, which can move the gradients at and beside Pt and Au. In our tests it moved some heavy elements' by next to nothing, and Bi's in Bi₂Se₃ by over half.", "We haven't compared a gradient at Pt with measurement, so the known error doesn't cover it."], "caution": "Some of these results are doubtful; see the notes after them.", "structure": {"cell": {"a": 4.873, "b": 5.69, "c": 9.432}, "sites": [["Ba", "4i", 0, 0, 0.3063], ["Pt", "4g", 0, 0.2534, 0], ["Au", "2b", 0, 0.5, 0.5]], "relaxed_in": "r²SCAN", "starting_structure": "a calculated one from the Alexandria database"}, "values": {"sites": {"Ba": {"Vzz_1e21_V_per_m2": -8.38, "asymmetry": 0.94, "isotope": "137Ba", "quadrupole_coupling_size_MHz": 47.8, "highest_NQR_line_MHz": 27.2}, "Pt": {"Vzz_1e21_V_per_m2": 36.7, "asymmetry": 0.58}, "Au": {"Vzz_1e21_V_per_m2": -37.6, "asymmetry": 0.8, "Vzz_axis": "along a", "isotope": "197Au", "quadrupole_coupling_size_MHz": 497, "highest_NQR_line_MHz": 274}}}, "ground_state": {"method": "r²SCAN", "program": "dft", "energy_above_hull_meV_per_atom": 49, "magnetic_order": "none"}, "notes_on_the_results": {"notes": ["By Löwdin's projections in the DFT code, Au's d orbitals hold 9.69 electrons, and dxy + dx²−y² − (dxz + dyz)/2 − dz² is +0.02, with z along the axis of Vzz. These counts move charge from anions to cations, so they compare only between sites with like neighbours, and to about 0.03 electron. A positive imbalance makes Vzz more positive, but uneven p orbitals, which aren't counted, often outweigh it.", "The gradient at Pt is what is left of large parts that cancel.", "The gradient at Au is less sure than the known error says. Those of linear gold(I) were 11 to 38% too small, and those of square-planar gold(III) up to 1.9 mm/s off, most of all where the measured one is near zero.", "At Ba and Pt, a coarser mesh of k-points may change the gradient by up to a quarter, or by 0.04 × 10²¹ V/m² where it is small.", "Where the asymmetry is near 1, Vzz's sign and axis say little."]}, "run_times": {"this_property": ["r²SCAN single point with electric field gradients (5 atoms, 3,456 k-points): 60 s on 4 vCPUs (Intel Xeon).", "r²SCAN single point with electric field gradients on a coarser k-mesh as a check (5 atoms, 1,568 k-points): 41 s on 4 vCPUs (Intel Xeon).", "r²SCAN single point (5 atoms, 720 k-points): 22 s on 4 vCPUs (AMD EPYC).", "Together these used 8.2 vCPU-minutes."]}}